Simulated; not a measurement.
{"formula": "CuHPO3·2H2O", "space_group": "P2_1/c", "property": "relaxed structure and formation energy", "method": {"name": "r²SCAN+rVV10", "program": "dft", "known_error": "On layered crystals in our tests, it missed measured formation enthalpies by 0.08 eV per atom and volumes by 1.9% on average. Its competing phases and elements may have used any of our builds. Put on one zero, their energies agreed within 0.13 meV per atom in nine of ten, but about one magnetic run in fifty ended in another state."}, "notes": ["The hull is built from a list of measured and predicted phases of these elements, in the same method. Most of those were relaxed by a learned potential and then loosely by DFT, which in a few left the potential's cell as it was.", "In our tests the cohesive energies of 22 transition metals missed by 0.4 eV per atom on average, and a compound carries its elements' errors in proportion.", "The formation energy leaves out zero-point energy, which matters with so much hydrogen.", "A label such as H1 counts that element's sites, in the structure's order.", "The formation energy is relative to fcc Cu, H₂ molecules, black P (measured enthalpies usually start from red P or else from white P, which lies higher) and O₂ molecules.", "r²SCAN binds monovalent Cu in oxides too weakly against divalent Cu and the metal, by about 0.1 eV for each Cu atom in our test against measurement. So it makes Cu₂O unstable against CuO and Cu, though the real one is stable.", "Without a U, the gap in r²SCAN+rVV10 of a compound with moments on an open d shell can be several times too narrow.", "r²SCAN+rVV10 can choose the wrong magnetic order, or give one to a crystal that really has none."], "values": {"formation_energy_eV_per_atom": -1.25, "energy_above_hull_meV_per_atom": 117, "cohesive_energy_eV_per_atom": 4.05, "band_gap_eV": 1.6, "gap_is_direct": true, "least_direct_gap_eV": 1.6, "density_g_per_cm3": 2.86, "volume_Å3_per_atom": 8.7, "magnetic_order": "antiferromagnetic", "kind_of_order_is_decided_in_this_method": true, "net_moment_μB_per_formula_unit": 0.0, "dimensions_of_bonding": 2, "is_polar": false, "nearest_neighbours_Å": {"H–O": 0.97, "H–P": 1.4, "P–O": 1.52, "Cu–O": 1.92}, "neighbours": {"Cu": "6 O (4 at 1.92 to 1.99, 1 at 2.25 and 1 at 2.73 Å) [CuO₆ octahedron, uneven bonds, angles 79 to 106°]", "H1": "1 P at 1.40 Å", "H2 and H5": "1 O at 0.99 to 1.00 Å, facing 1 O at 1.61 to 1.72 Å (O–H···O 163 to 171°)", "H3 and H4": "1 O at 0.97 to 0.98 Å, facing 1 O at 1.81 to 1.93 Å (O–H···O 156 to 171°)", "P": "1 H at 1.40 Å and 3 O (1 at 1.52, 1 at 1.53 and 1 at 1.54 Å)", "O1": "1 P at 1.52 Å and 2 Cu at 1.92 and 2.73 Å", "O2 and O3": "1 P at 1.53 to 1.54 Å and 1 Cu at 1.96 to 1.98 Å (P–O–Cu 124 to 130°)", "O4": "2 H at 0.99 and 1.00 Å (108° apart) and 1 Cu at 1.99 Å", "O5": "2 H at 0.97 and 0.98 Å (106° apart) and 1 Cu at 2.25 Å"}, "shortest_distances_of_other_pairs_Å": {"Cu–Cu": 3.07}, "lowest_mixture_of_other_formulas": [{"formula": "(H3PO4)2·H2O", "space_group": "P2_1/c", "share_of_atoms": 0.792, "formation_energy_eV_per_atom": -1.559, "structure_is_from": "the Materials Project"}, {"formula": "H2O", "space_group": "R-3", "share_of_atoms": 0.125, "formation_energy_eV_per_atom": -1.067, "structure_is_from": "the Materials Project"}, {"formula": "Cu", "share_of_atoms": 0.083}], "energy_above_that_mixture_meV_per_atom": 117}, "measured": ["Measured at an unlisted temperature: a = 7.129 Å, b = 7.335 Å, c = 8.831 Å and β = 110.43° (Yang et al., Acta Crystallographica E, 2009; COD 2221487). The relaxed volume is 3.5% smaller. In the measured cell, the relaxed fractional coordinates put every atom but H within 0.09 Å of its measured place, and every H within 0.26 Å. A measured place of H is often rough, above all where it was found with X-rays, which hardly see H and put it too near the atom that it is bonded to.", "Measured: volume 9.02 Å³/atom (296 K, diffraction)."], "structure": {"cell": {"a": 7.062, "b": 7.198, "c": 8.766, "beta": 110.49}, "sites": [["Cu", "4e", 0.2276, 0.0314, 0.0844], ["H", "4e", 0.1275, 0.5541, 0.9271], ["H", "4e", 0.284, 0.2491, 0.3812], ["H", "4e", 0.3607, 0.5549, 0.2553], ["H", "4e", 0.4182, 0.0816, 0.6413], ["H", "4e", 0.5025, 0.1982, 0.01], ["P", "4e", 0.0859, 0.7126, 0.828], ["O", "4e", 0.0996, 0.6631, 0.6631], ["O", "4e", 0.1303, 0.2255, 0.1963], ["O", "4e", 0.2462, 0.6393, 0.4131], ["O", "4e", 0.3616, 0.2274, -0.0012], ["O", "4e", 0.4685, 0.5236, 0.2147]], "relaxed_in": "r²SCAN+rVV10", "before_relaxation": {"source": "a measured one from the Crystallography Open Database", "space_group": "P2_1/c", "cell": {"a": 7.129, "b": 7.335, "c": 8.831, "beta": 110.43}, "sites": [["Cu", "4e", 0.2281, 0.0279, 0.0896], ["H", "4e", 0.116, 0.58, 0.918], ["H", "4e", 0.298, 0.238, 0.403], ["H", "4e", 0.37, 0.573, 0.234], ["H", "4e", 0.42, 0.075, 0.659], ["H", "4e", 0.482, 0.197, 0.006], ["P", "4e", 0.0871, 0.7177, 0.8319], ["O", "4e", 0.1081, 0.666, 0.6722], ["O", "4e", 0.1259, 0.2175, 0.1968], ["O", "4e", 0.2458, 0.6406, 0.4203], ["O", "4e", 0.3581, 0.2214, 0.0013], ["O", "4e", 0.4689, 0.5183, 0.2169]]}}, "notes_on_the_results": {"notes": ["DFT reaches this structure both by itself and after a learned potential has taken the relaxation's first steps. No distortion of lower symmetry was looked for, except any that an order of spins or orbitals brings, so the crystal may be unstable against one.", "Through its 6 O, Cu shares an edge with 1 Cu, and corners with 4 P. Through its 3 O, P shares corners with 4 Cu.", "The strongest bonds, judged by their lengths, form layers, and the shortest contact between those is H–O at 1.72 Å. Between atoms other than H it is O–O at 2.68 Å.", "Another structure of this formula, a measured one (COD 2201129) in space group P2_12_12_1, lies 2 meV per atom below the crystal, which counts as a tie, and its volume is about 3% larger.", "The relaxed crystal is itself among the listed phases, one from the Materials Project, and the Materials Project or the COD lists a sample in its space group.", "The band gap is direct, at the zone-boundary point k = (0, 0.5, 0). Here k is in the reciprocal axes of the conventional cell."]}, "run_times": {"relaxation_and_ground_state": ["The learned potential PET-MAD, first guess at the structure, which DFT may not use (48 atoms): 24 s on 4 vCPUs (AMD EPYC).", "r²SCAN+rVV10 single point, 19 runs: from 8 s (48 atoms, 16 k-points, light settings) to 26 s (96 atoms, 12 k-points, spin-polarised, light settings) on 16 vCPUs, summing to 4.0 min.", "r²SCAN+rVV10 relaxation, 5 runs (48 atoms, spin-polarised): from 23 s (16 k-points, 7 steps) to 1.8 min (96 k-points, 5 steps) on 16 vCPUs (AMD EPYC), summing to 4.2 min.", "r²SCAN+rVV10 single point with band energies, 2 runs (48 atoms, 96 k-points, spin-polarised): 49 s (bands at 22 k-points) and 83 s (bands at 76 k-points) on 16 vCPUs (AMD EPYC).", "Together these used 2.8 vCPU-hours."]}}